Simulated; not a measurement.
{"material": "amorphous SiO₂/largely crystalline HfO₂ with an oxide layer of 75% Ba and 25% Ta", "family": "dipole layers between amorphous silica and largely crystalline hafnia", "design": {"dopant": "Ta", "codopant": "Ba", "share": 75}, "added_cations_1e14_per_cm2": {"Ba": 5.44, "Ta": 1.81}, "method": "Learned potentials made this structure. NEP89 quenched the two films, and PET-MAD relaxed them, and then, with every mass set to 25 u, melted the middle of the stack at 5000 K, held it at 3200 K for 4.5 ps, cooled it to 1400 K in 9 ps and then to 100 K, and relaxed it. r²SCAN at 500 eV (PAW, Γ point, dipole correction) then relaxed it for up to 12 steps, towards 0.12 eV/Å. Atoms tagged 0 stayed where the potentials put them, and those tagged 2 moved as one body. The undoped stacks' and crystalline oxides' values were calculated beforehand in the DFT code, with the same PAW files. A threshold shift is the vacuum step of a blank, which is the same stack with a layer of HfO₂, less this stack's.", "check_against_measurements": "This method missed its check: for six elements, differences between mean shifts were 0.32 V off, where 0.25 was allowed and predicting no change gives 0.44. That supports a large change's direction, and not its size. The other quantities are unchecked. No measured shift was compared for Ba.", "limits": "There is no silicon channel, gate metal or fixed charge, and the layer was put at the interface by hand. The potentials have no explicit long-range electrostatics. PET-MAD's energies favour large dipoles more than r²SCAN's do, so it probably exaggerates differences between layers. The slab's free faces can set its gap. The melt's height is fixed by an assumed volume for each oxide, which the added thickness mostly repeats.", "note": "This is one small glass. Its step scatters from glass to glass by 0.6 to 1.2 V, depending on the layer, so only the mean of many is a prediction. A state's shares are as the DFT code divides it among the atoms, and another division would give other shares.", "zero_of_the_shifts": "The blank only adds HfO₂ to HfO₂, which should shift nothing, yet its vacuum step lies 0.26 ± 0.05 V from that of the stack with no layer, for an unknown cause. So the zero of these shifts is unsure by about that much, and those from the blank were mostly more negative than the measured ones.", "threshold_shift_of_all_cells_V": {"mean": -1.09, "standard_error": 0.079, "cells": 127, "mean_from_the_stack_with_no_layer": -0.825}, "r2SCAN": {"vacuum_step_hafnia_less_silica_eV": -1.184, "slab_gap_eV": 3.592, "highest_filled_state_shares": {"Si": 0.02, "O": 0.94, "Hf": 0.0, "Ba": 0.03, "Ta": 0.0}, "lowest_empty_state_shares": {"Si": 0.0, "O": 0.42, "Hf": 0.56, "Ba": 0.01, "Ta": 0.02}, "threshold_shift_V": -0.657, "largest_force_left_eV_per_angstrom": 0.11, "dopants": {"Ba": {"effective_coordination_number": 5.5, "oxygen_bond_angstrom": 2.688, "share_of_its_oxygens_on_Si": 0.64, "share_of_its_oxygens_on_Hf": 0.46}, "Ta": {"effective_coordination_number": 5.71, "oxygen_bond_angstrom": 1.963, "share_of_its_oxygens_on_Si": 0.25, "share_of_its_oxygens_on_Hf": 0.75}}, "Si_O_Si_bridges": 41, "oxygens_on_one_Si": 14, "O_O_bonds": 0}, "structure_from_the_learned_potentials": {"cell_angstrom": [10.5, 10.5, 30.0], "elements": "Si O O O O Si Si O O O Si O Si O O Si Si O Si Si O O O O O O O Si O O Si O O O O O O O Si O Si Si O O Si O Si O O O O Si O O O O Si O O O Si O O Si O O Si O O Si Si Si O O O O Hf O O Hf Hf O O O O O Hf O O O O O Hf O O O Hf O O O O O O Hf O O Hf Hf Hf O O O O O Hf O O Hf Hf Hf O O Hf O O Hf O O O O Hf Hf O O Hf O Hf O Hf Hf O Hf Hf O Ba O O Ba Ba O Ta O O Ba O Ba O O Ta Ba O O O", "tags": "1111101001001000110101010100110100111100100110101001001000011110010110111121112112111211121211222122111121221212211111122222212121221122221222221111111111111111111", "positions_angstrom": [[8.409, 3.015, 15.633], [7.403, 7.436, 12.692], [3.252, 9.22, 10.376], [9.69, 8.751, 12.38], [10.186, 4.034, 13.205], [1.683, 9.349, 6.059], [9.51, 6.052, 9.678], [3.358, 4.165, 8.654], [4.925, 0.256, 5.816], [9.404, 6.438, 11.206], [9.61, 0.079, 6.243], [5.833, 0.377, 8.283], [5.979, 3.457, 11.47], [0.012, 7.313, 8.935], [5.95, 8.423, 5.487], [5.747, 9.278, 8.553], [8.463, 3.225, 9.901], [2.03, 2.916, 11.752], [7.364, 8.308, 6.331], [9.509, 2.602, 12.843], [2.105, 6.207, 7.902], [0.937, 5.184, 15.305], [8.967, 1.576, 6.065], [8.476, 2.272, 14.107], [4.511, 8.769, 7.608], [5.653, 8.691, 10.057], [7.072, 8.589, 7.914], [4.584, 9.181, 6.014], [0.17, 1.465, 12.928], [5.988, 1.843, 11.591], [1.116, 0.447, 8.364], [4.416, 4.016, 11.172], [8.209, 4.13, 6.755], [3.106, 8.949, 5.336], [6.255, 8.165, 16.454], [9.393, 2.375, 16.73], [7.012, 3.881, 10.229], [8.906, 2.449, 11.323], [8.014, 2.541, 6.987], [8.266, 6.064, 8.656], [8.969, 7.338, 12.538], [0.682, 6.831, 7.53], [0.907, 7.991, 6.452], [2.51, 0.396, 12.189], [4.251, 7.912, 10.559], [1.533, 2.036, 8.349], [1.764, 1.734, 12.813], [8.243, 2.182, 8.559], [2.086, 5.23, 10.745], [2.145, 10.183, 7.371], [6.48, 2.259, 6.579], [2.708, 0.226, 10.562], [10.131, 0.107, 7.8], [10.202, 5.732, 6.874], [6.915, 2.893, 16.203], [7.892, 6.78, 6.162], [8.597, 5.654, 7.106], [3.987, 2.076, 7.389], [8.492, 9.428, 5.923], [9.762, 6.542, 13.775], [2.962, 4.252, 11.847], [3.816, 6.677, 9.597], [9.669, 4.364, 9.675], [5.31, 1.259, 7.02], [0.48, 10.253, 5.365], [3.449, 1.493, 9.84], [3.064, 2.584, 8.587], [1.214, 0.056, 9.918], [4.211, 7.506, 12.079], [2.675, 5.5, 9.222], [6.584, 9.582, 15.657], [10.056, 5.108, 14.45], [3.548, 0.407, 20.953], [5.95, 0.38, 16.438], [1.868, 9.359, 22.851], [0.012, 5.404, 21.0], [6.796, 7.478, 18.295], [8.112, 6.078, 18.559], [8.866, 9.359, 22.849], [1.898, 6.941, 16.61], [1.454, 6.821, 20.546], [3.618, 9.033, 24.663], [2.831, 8.54, 17.55], [1.609, 2.832, 16.848], [0.106, 0.221, 21.046], [1.863, 1.386, 22.649], [2.611, 3.811, 15.438], [1.898, 6.113, 18.773], [3.57, 5.726, 20.937], [5.367, 4.107, 22.849], [7.063, 7.679, 20.469], [8.868, 4.111, 22.852], [4.934, 7.38, 20.73], [8.257, 8.848, 18.421], [3.616, 1.34, 24.603], [0.116, 6.592, 24.614], [3.618, 10.472, 23.133], [3.007, 8.234, 20.513], [7.117, 6.591, 24.609], [1.868, 4.111, 22.848], [5.055, 6.508, 18.958], [4.385, 0.84, 18.464], [2.941, 3.25, 19.97], [3.23, 9.666, 19.07], [0.119, 3.781, 24.662], [7.342, 0.018, 20.99], [5.366, 7.886, 24.239], [0.116, 10.474, 23.134], [9.102, 9.689, 20.182], [7.115, 3.781, 24.664], [0.339, 2.579, 19.402], [0.116, 9.034, 24.662], [8.864, 1.387, 22.652], [5.117, 3.762, 18.308], [3.597, 4.86, 18.954], [10.211, 7.952, 20.326], [0.623, 0.156, 16.446], [5.541, 0.628, 20.267], [8.643, 6.344, 20.469], [8.866, 7.887, 24.24], [8.868, 6.638, 22.655], [3.618, 6.591, 24.611], [5.366, 2.635, 24.239], [5.364, 1.386, 22.653], [0.116, 1.341, 24.606], [1.836, 1.742, 20.52], [7.115, 9.032, 24.664], [3.23, 5.242, 16.735], [5.364, 6.634, 22.656], [5.233, 9.21, 19.607], [8.867, 2.636, 24.238], [1.866, 7.888, 24.243], [3.048, 4.697, 13.411], [7.332, 5.039, 21.095], [0.117, 5.226, 23.14], [5.368, 9.357, 22.847], [3.618, 5.224, 23.138], [7.117, 1.34, 24.61], [9.604, 9.393, 16.925], [7.117, 5.223, 23.137], [1.865, 6.638, 22.658], [1.867, 2.636, 24.235], [7.118, 10.474, 23.136], [3.616, 3.782, 24.663], [8.543, 2.817, 20.408], [6.623, 1.793, 19.094], [4.189, 2.613, 16.106], [3.168, 10.188, 15.527], [1.615, 7.727, 12.6], [2.451, 2.034, 14.222], [0.425, 1.663, 17.679], [0.072, 7.717, 16.786], [1.812, 0.583, 18.842], [5.52, 6.419, 13.954], [2.506, 7.771, 14.965], [5.575, 1.917, 14.029], [9.628, 0.29, 18.568], [5.876, 9.657, 14.205], [5.518, 2.149, 17.453], [7.386, 9.986, 12.003], [6.351, 4.135, 12.885], [8.812, 4.571, 15.354], [8.212, 9.701, 15.569]]}, "structure_after_r2SCAN": {"cell_angstrom": [10.5, 10.5, 30.0], "elements": "Si O O O O Si Si O O O Si O Si O O Si Si O Si Si O O O O O O O Si O O Si O O O O O O O Si O Si Si O O Si O Si O O O O Si O O O O Si O O O Si O O Si O O Si O O Si Si Si O O O O Hf O O Hf Hf O O O O O Hf O O O O O Hf O O O Hf O O O O O O Hf O O Hf Hf Hf O O O O O Hf O O Hf Hf Hf O O Hf O O Hf O O O O Hf Hf O O Hf O Hf O Hf Hf O Hf Hf O Ba O O Ba Ba O Ta O O Ba O Ba O O Ta Ba O O O", "tags": "1111101001001000110101010100110100111100100110101001001000011110010110111121112112111211121211222122111121221212211111122222212121221122221222221111111111111111111", "positions_angstrom": [[8.225, 3.154, 15.451], [7.32, 7.581, 12.571], [3.256, 9.229, 10.37], [9.639, 8.837, 12.239], [10.119, 4.124, 13.119], [1.683, 9.349, 6.059], [9.509, 6.064, 9.664], [3.358, 4.165, 8.654], [4.925, 0.256, 5.816], [9.35, 6.468, 11.176], [9.61, 0.079, 6.243], [5.833, 0.377, 8.283], [5.976, 3.564, 11.361], [0.012, 7.313, 8.935], [5.95, 8.423, 5.487], [5.747, 9.278, 8.553], [8.446, 3.28, 9.846], [2.012, 2.958, 11.648], [7.364, 8.308, 6.331], [9.443, 2.69, 12.761], [2.105, 6.207, 7.902], [0.787, 5.322, 15.19], [8.967, 1.576, 6.065], [8.371, 2.369, 13.974], [4.511, 8.769, 7.608], [5.646, 8.687, 10.051], [7.072, 8.589, 7.914], [4.584, 9.181, 6.014], [0.097, 1.544, 12.821], [5.988, 1.955, 11.446], [1.116, 0.447, 8.364], [4.384, 4.081, 11.109], [8.209, 4.13, 6.755], [3.106, 8.949, 5.336], [6.044, 8.317, 16.188], [9.188, 2.522, 16.564], [7.009, 3.992, 10.127], [8.852, 2.507, 11.253], [8.014, 2.541, 6.987], [8.266, 6.064, 8.656], [8.881, 7.45, 12.433], [0.682, 6.831, 7.53], [0.907, 7.991, 6.452], [2.458, 0.44, 12.166], [4.249, 7.911, 10.544], [1.533, 2.036, 8.349], [1.687, 1.798, 12.718], [8.243, 2.182, 8.559], [2.038, 5.277, 10.715], [2.145, 10.183, 7.371], [6.48, 2.259, 6.579], [2.698, 0.225, 10.55], [10.131, 0.107, 7.8], [10.202, 5.732, 6.874], [6.722, 3.054, 15.982], [7.892, 6.78, 6.162], [8.597, 5.654, 7.106], [3.987, 2.076, 7.389], [8.492, 9.428, 5.923], [9.637, 6.668, 13.689], [2.932, 4.298, 11.779], [3.821, 6.68, 9.573], [9.689, 4.384, 9.644], [5.31, 1.259, 7.02], [0.48, 10.253, 5.365], [3.447, 1.486, 9.833], [3.064, 2.584, 8.587], [1.203, 0.045, 9.914], [4.152, 7.484, 12.051], [2.675, 5.5, 9.222], [6.396, 9.746, 15.42], [9.917, 5.228, 14.334], [3.315, 0.593, 20.716], [5.802, 0.537, 16.238], [1.609, 9.584, 22.602], [-0.232, 5.606, 20.757], [6.572, 7.681, 18.053], [7.881, 6.28, 18.307], [8.607, 9.584, 22.6], [1.691, 7.068, 16.438], [1.219, 7.015, 20.302], [3.359, 9.258, 24.415], [2.616, 8.693, 17.345], [1.427, 2.965, 16.65], [-0.162, 0.421, 20.806], [1.604, 1.611, 22.4], [2.48, 3.958, 15.298], [1.688, 6.274, 18.556], [3.341, 5.927, 20.71], [5.108, 4.332, 22.601], [6.859, 7.896, 20.217], [8.609, 4.336, 22.604], [4.703, 7.581, 20.486], [8.016, 9.049, 18.149], [3.357, 1.565, 24.355], [-0.143, 6.817, 24.365], [3.359, 10.697, 22.884], [2.772, 8.426, 20.269], [6.858, 6.816, 24.36], [1.609, 4.336, 22.599], [4.847, 6.695, 18.736], [4.183, 1.037, 18.232], [2.74, 3.422, 19.742], [3.021, 9.848, 18.832], [-0.14, 4.006, 24.414], [7.097, 0.213, 20.754], [5.108, 8.111, 23.991], [-0.143, 10.699, 22.885], [8.856, 9.868, 19.93], [6.856, 4.006, 24.416], [0.129, 2.741, 19.171], [-0.143, 9.259, 24.414], [8.606, 1.612, 22.404], [4.963, 3.943, 18.122], [3.421, 5.035, 18.739], [9.983, 8.145, 20.066], [0.427, 0.304, 16.199], [5.313, 0.826, 20.044], [8.405, 6.54, 20.218], [8.607, 8.112, 23.991], [8.609, 6.863, 22.406], [3.359, 6.816, 24.363], [5.107, 2.86, 23.99], [5.105, 1.611, 22.404], [-0.143, 1.566, 24.357], [1.617, 1.928, 20.282], [6.856, 9.257, 24.415], [3.075, 5.392, 16.59], [5.106, 6.859, 22.407], [5.014, 9.397, 19.37], [8.608, 2.86, 23.99], [1.607, 8.113, 23.994], [2.985, 4.762, 13.327], [7.076, 5.254, 20.845], [-0.142, 5.451, 22.891], [5.109, 9.582, 22.598], [3.359, 5.449, 22.889], [6.858, 1.564, 24.361], [9.404, 9.549, 16.673], [6.858, 5.448, 22.889], [1.606, 6.863, 22.41], [1.608, 2.86, 23.986], [6.859, 10.698, 22.887], [3.358, 4.006, 24.414], [8.343, 3.035, 20.155], [6.439, 1.968, 18.889], [4.044, 2.818, 15.924], [3.005, 10.237, 15.281], [1.529, 7.711, 12.443], [2.335, 2.137, 14.126], [0.236, 1.793, 17.454], [-0.123, 7.878, 16.578], [1.605, 0.744, 18.618], [5.501, 6.487, 13.896], [2.363, 7.839, 14.788], [5.344, 2.029, 13.843], [9.444, 0.423, 18.322], [5.67, 9.84, 13.981], [5.344, 2.322, 17.26], [7.393, 10.147, 11.931], [6.331, 4.238, 12.776], [8.641, 4.708, 15.191], [8.025, 9.827, 15.284]]}, "run_times": ["melt and quench of 2 cells with the learned potential PET-MAD, 64 runs (163 atoms): 2,052 to 5,131 s each on 4 vCPUs (AMD EPYC, Intel Xeon).", "r²SCAN relaxation, 128 runs (163 atoms): 124 to 1,197 s each on 16 vCPUs (AMD EPYC, Intel Xeon).", "HSE06 single point, 4 runs (163 atoms): 412 to 1,347 s each on 16 vCPUs (AMD EPYC, Intel Xeon)."]}